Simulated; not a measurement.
{"film": "amorphous In–Ga–Zn oxide (In:Ga:Zn = 3:1:1)", "defect": "an oxygen vacancy", "method": "Plane-wave PAW DFT in VASP 6.6.1, with the potentials In_d, Ga_d_GW, Zn, O and H, at 450 eV, in a periodic amorphous cell of about 72 metal atoms, made self-consistent at the one k-point (¼, ¼, ¼). Each run begins with a rough one in PBEsol, which in a charged cell gives a BRMIX warning, as it starts from neutral atoms. Every run is a single point at a structure that r²SCAN relaxed in our DFT code, in a cell that a learned potential had quenched. A defect's structure is a minimum from a search about one site. It needn't be the lowest there, nor its charge the stable one. The cell has one defect for about 100 O, and a uniform background cancels any charge. Its O are matched to the perfect film's by the least movement, which also names any vacant site, and a distance from the defect is from the nearest of that site and its H. The O K edge is the absorption of X-rays by one O's 1s electron, in the dipole approximation, as the mean of three polarisations. The cell is made self-consistent, without spin, with a whole 1s electron or half of one taken from that O and from the cell, in the meta-GGA r²SCAN or LAK. With that density held, the empty levels are found at four special k-points. A line's energy is its level, plus the cost in total energy of the whole hole in the same functional, plus one constant for each method, which puts crystalline ZnO's highest peak at 537.6 eV, the median of seven published spectra, which span 1.1 eV. Lines are Gaussians, 1 eV wide at half height, and there are no vibrations or excitations of a second electron. Everything is for 528 to 548 eV. The edge is where the cross-section first reaches 0.25 Mb, the mean energy is weighted by it, and a peak is a maximum that stands out by 3% of the highest. An initial-state shift is the depth of r²SCAN's 1s level with no hole, less the mean in the perfect cell. For that, the levels of the half of the atoms that lie furthest from the defect are aligned with the perfect cell's. The O is the hydroxyl's, or at a vacancy the one within 4 Å whose level the vacancy changes most, up or down. It's compared with the O at the same site of the perfect film. A film's spectrum would be the mean over all its O. The initial-state shifts aren't corrected for the charged defect's periodic images or background. In, Ga and Zn count as bonded to O within 2.65, 2.35 and 2.5 Å, and to H within 2.45, 2.2 and 2.25, and H to O within 1.3.", "film's_making": "The film is modelled by 8 cubic, periodic and stoichiometric cells of 168 atoms, with no surface and no hydrogen of their own. A learned potential cooled each from a melt, at 10 K/ps from 1,900 to 700 K, at no pressure. r²SCAN relaxed the cells to zero pressure, though a cube keeps a shear stress of about 1 GPa, and aged them: it put a vacancy (neutral, and +2) or a proton at each O, or a hydride beside each metal atom, relaxed, undid that and relaxed again, and kept any form that was over 0.04 eV lower with no O–O or metal–metal bond. A wider search can still find lower ones. A sputtered or ALD film isn't made so, and its structure may differ.", "known_errors": "At three sites in r²SCAN with a whole hole, a 3×3×3 mesh in place of the four k-points changed the cross-section by 1% on average, and moved the edge and peaks by at most 0.1 eV, though a faint peak can come or go. No larger cell was tried, and no second code has repeated a spectrum.", "lab_check": "Six measured peaks of crystalline β-Ga₂O₃, In₂O₃ and Mg(OH)₂ were compared with our nearest ones. On the scale that we had fixed beforehand, from the highest peaks of ZnO and MgO, r²SCAN's with a whole hole were 1.0 eV off on average, or 30% of the peaks' spacing, which misses our bar of 15%. That matched different peaks of MgO, so after seeing the spectra we set the scale here on ZnO alone. On it the miss is 0.5 eV (15%) with a whole hole in either functional, which is no fresh test. Half a hole does as well on the oxides, but gives no separate first peak in the hydroxide. The heights weren't checked, and we found no measured spectrum of a film like these or of a defect.", "series": "O K edges: oxygen vacancies in amorphous In–Ga–Zn oxide (In:Ga:Zn = 3:1:1)", "cell": {"name": "cell 8, site 110", "atoms_with_no_defect": "In42 Ga14 Zn14 O98", "side_Å": 12.97, "film's_density_g/cm³": 6.27}, "charge": "+2", "metals_about_the_vacant_site_in_the_perfect_film": "In2Zn2", "atoms_within_4_Å_of_the_defect_or_described_below,_by_their_numbers_in_this_cell,_xyz_in_Å": "the vacant site: 0.00 0.00 0.00; Zn 64: -2.14 0.24 -0.51; In 33: 1.61 1.73 0.82; O 76: -2.10 0.16 1.57; Zn 69: 1.79 -1.91 0.22; O 82: -1.95 -1.72 -0.56; O 125: 2.26 -0.29 1.40; In 19: -1.25 -1.83 1.50; O 96: 0.29 -2.90 0.61; O 135: 2.43 1.57 -1.10; O 140: 0.41 1.80 2.49; O 156: -2.12 2.25 -0.63; O 144: 3.02 -1.26 -1.02; O 160: -0.21 -1.29 3.24; O 146: -2.49 0.28 -2.53; Zn 67: -0.70 -3.16 -1.47; O 162: 0.65 3.55 -0.07; O 70: 0.72 -0.35 -3.55; In 35: 2.56 0.11 -2.61; In 31: -0.76 1.00 -3.47; Ga 48: -0.81 3.44 -1.18; In 39: -1.19 0.70 3.48; In 41: 1.72 -0.15 3.47; O 143: -0.11 2.79 -2.72", "O": "atom 125", "is": "the most changed O within 4 Å", "neighbours_(and_how_many_O_each_metal_has)": "Zn at 2.06 Å (4 O), In at 2.14 Å (6 O), In at 2.20 Å (5 O), In at 2.22 Å (5 O)", "from_the_defect_Å": 2.68, "in_the_perfect_film": "In at 2.10 Å (6 O), Zn at 2.11 Å (4 O), In at 2.12 Å (5 O), In at 2.23 Å (6 O)", "moved_from_there_Å": 0.11, "initial-state_shift_in_r²SCAN_eV": 0.68, "of_which_the_change_from_the_perfect_film_eV": 0.6, "absorption_in_the_perfect_film": {"cross-section_in_Mb_at_every_0.5_eV_from_528_eV": {"r²SCAN, whole hole": "0.00 0.00 0.00 0.00 0.00 0.02 0.05 0.14 0.30 0.51 0.78 1.08 1.11 0.91 0.77 0.65 0.61 0.67 0.77 0.78 0.76 0.80 0.84 0.79 0.68 0.58 0.47 0.36 0.29 0.26 0.27 0.27 0.28 0.26 0.22 0.22 0.23 0.24 0.27 0.32 0.38", "r²SCAN, half a hole": "0.00 0.00 0.00 0.00 0.02 0.05 0.10 0.19 0.31 0.46 0.73 1.08 1.16 0.98 0.82 0.73 0.74 0.81 0.88 0.87 0.90 0.98 1.08 1.07 0.95 0.79 0.62 0.48 0.40 0.37 0.36 0.36 0.32 0.27 0.25 0.25 0.26 0.28 0.33 0.39 0.43", "LAK, whole hole": "0.00 0.00 0.00 0.00 0.00 0.02 0.06 0.15 0.31 0.51 0.78 1.09 1.12 0.89 0.73 0.63 0.59 0.65 0.75 0.75 0.71 0.76 0.81 0.75 0.65 0.57 0.46 0.35 0.28 0.26 0.27 0.27 0.28 0.25 0.22 0.21 0.22 0.24 0.27 0.32 0.37"}, "peaks_in_eV_(and_Mb)": {"r²SCAN, whole hole": "533.8 (1.15), 537.3 (0.79), 539.0 (0.84)", "r²SCAN, half a hole": "533.8 (1.18), 539.2 (1.10)", "LAK, whole hole": "533.8 (1.16), 537.2 (0.76), 539.0 (0.81)"}, "edge_eV": {"r²SCAN, whole hole": 531.87, "r²SCAN, half a hole": 531.75, "LAK, whole hole": 531.84}, "mean_energy_eV": {"r²SCAN, whole hole": 538.08, "r²SCAN, half a hole": 538.32, "LAK, whole hole": 538.05}}, "absorption_with_the_defect": {"cross-section_in_Mb_at_every_0.5_eV_from_528_eV": {"r²SCAN, whole hole": "0.00 0.00 0.00 0.00 0.00 0.01 0.05 0.19 0.48 0.77 0.98 1.14 1.12 0.93 0.70 0.57 0.52 0.55 0.61 0.68 0.68 0.67 0.76 0.72 0.61 0.53 0.45 0.40 0.37 0.33 0.30 0.30 0.30 0.28 0.25 0.24 0.25 0.26 0.27 0.29 0.32", "r²SCAN, half a hole": "0.00 0.00 0.00 0.00 0.01 0.04 0.12 0.30 0.52 0.70 0.93 1.14 1.25 1.11 0.85 0.67 0.65 0.69 0.78 0.80 0.77 0.87 0.98 0.93 0.79 0.65 0.57 0.53 0.48 0.41 0.39 0.39 0.36 0.30 0.28 0.28 0.29 0.29 0.30 0.32 0.37", "LAK, whole hole": "0.00 0.00 0.00 0.00 0.00 0.02 0.08 0.24 0.53 0.76 0.94 1.11 1.09 0.89 0.66 0.56 0.53 0.55 0.59 0.65 0.64 0.63 0.71 0.69 0.59 0.51 0.44 0.39 0.36 0.33 0.30 0.29 0.30 0.28 0.25 0.23 0.24 0.26 0.27 0.29 0.32"}, "peaks_in_eV_(and_Mb)": {"r²SCAN, whole hole": "533.7 (1.16), 539.1 (0.77)", "r²SCAN, half a hole": "534.0 (1.25), 537.3 (0.81), 539.0 (0.99)", "LAK, whole hole": "533.7 (1.13), 537.6 (0.66), 539.1 (0.73)"}, "edge_eV": {"r²SCAN, whole hole": 531.63, "r²SCAN, half a hole": 531.39, "LAK, whole hole": 531.51}, "mean_energy_eV": {"r²SCAN, whole hole": 537.94, "r²SCAN, half a hole": 538.08, "LAK, whole hole": 537.91}}, "change_from_the_perfect_film_eV": {"edge": {"r²SCAN, whole hole": -0.24, "r²SCAN, half a hole": -0.36, "LAK, whole hole": -0.32}, "mean energy": {"r²SCAN, whole hole": -0.13, "r²SCAN, half a hole": -0.24, "LAK, whole hole": -0.14}}, "run_times": ["r²SCAN ground state, with core levels and field gradients, in VASP, 2 runs (167 to 168 atoms): 690 to 915 s each on 16 vCPUs (AMD EPYC).", "r²SCAN single point with a core hole, and its absorption at that density, in VASP, 2 runs (167 to 168 atoms): 2,072 to 2,139 s each on 16 vCPUs (AMD EPYC).", "r²SCAN single point with half a core hole, and its absorption at that density, in VASP, 2 runs (167 to 168 atoms): 1,088 to 1,715 s each on 16 vCPUs (AMD EPYC).", "LAK single point with a core hole, and its absorption at that density, in VASP, 2 runs (167 to 168 atoms): 2,321 to 2,498 s each on 16 vCPUs (AMD EPYC).", "LAK ground state, with core levels and field gradients, in VASP, 2 runs (167 to 168 atoms): 641 to 721 s each on 16 vCPUs (AMD EPYC, Intel Xeon)."]}